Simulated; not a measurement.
{"material": "amorphous SiO₂/largely crystalline HfO₂ with an oxide layer of 75% Ac and 25% Ce", "family": "dipole layers between amorphous silica and largely crystalline hafnia", "design": {"dopant": "Ac", "codopant": "Ce", "share": 25}, "added_cations_1e14_per_cm2": {"Ac": 5.44, "Ce": 1.81}, "method": "Learned potentials made this structure. NEP89 quenched the two films, and PET-MAD relaxed them, and then, with every mass set to 25 u, melted the middle of the stack at 5000 K, held it at 3200 K for 4.5 ps, cooled it to 1400 K in 9 ps and then to 100 K, and relaxed it. r²SCAN at 500 eV (PAW, Γ point, dipole correction) then relaxed it for up to 12 steps, towards 0.12 eV/Å. Atoms tagged 0 stayed where the potentials put them, and those tagged 2 moved as one body. The undoped stacks' and crystalline oxides' values were calculated beforehand in the DFT code, with the same PAW files. A threshold shift is the vacuum step of a blank, which is the same stack with a layer of HfO₂, less this stack's.", "check_against_measurements": "This method missed its check: for six elements, differences between mean shifts were 0.32 V off, where 0.25 was allowed and predicting no change gives 0.44. That supports a large change's direction, and not its size. The other quantities are unchecked. No measured shift was compared for Ac. No measured shift was compared for Ce.", "limits": "There is no silicon channel, gate metal or fixed charge, and the layer was put at the interface by hand. The potentials have no explicit long-range electrostatics. PET-MAD's energies favour large dipoles more than r²SCAN's do, so it probably exaggerates differences between layers. The slab's free faces can set its gap. The melt's height is fixed by an assumed volume for each oxide, which the added thickness mostly repeats.", "note": "This is one small glass. Its step scatters from glass to glass by 0.6 to 1.2 V, depending on the layer, so only the mean of many is a prediction. A state's shares are as the DFT code divides it among the atoms, and another division would give other shares.", "zero_of_the_shifts": "The blank only adds HfO₂ to HfO₂, which should shift nothing, yet its vacuum step lies 0.26 ± 0.05 V from that of the stack with no layer, for an unknown cause. So the zero of these shifts is unsure by about that much, and those from the blank were mostly more negative than the measured ones.", "threshold_shift_of_all_cells_V": {"mean": -0.518, "standard_error": 0.067, "cells": 126, "mean_from_the_stack_with_no_layer": -0.249}, "r2SCAN": {"vacuum_step_hafnia_less_silica_eV": -0.515, "slab_gap_eV": 0.866, "highest_filled_state_shares": {"Si": 0.0, "O": 0.94, "Hf": 0.02, "Ce": 0.0, "Ac": 0.04}, "lowest_empty_state_shares": {"Si": 0.0, "O": 0.04, "Hf": 0.0, "Ce": 0.96, "Ac": 0.0}, "threshold_shift_V": -0.336, "largest_force_left_eV_per_angstrom": 0.297, "dopants": {"Ac": {"effective_coordination_number": 5.63, "oxygen_bond_angstrom": 2.505, "share_of_its_oxygens_on_Si": 0.18, "share_of_its_oxygens_on_Hf": 0.82}, "Ce": {"effective_coordination_number": 5.37, "oxygen_bond_angstrom": 2.258, "share_of_its_oxygens_on_Si": 0.33, "share_of_its_oxygens_on_Hf": 0.67}}, "Si_O_Si_bridges": 45, "oxygens_on_one_Si": 6, "O_O_bonds": 0}, "structure_from_the_learned_potentials": {"cell_angstrom": [10.5, 10.5, 30.0], "elements": "Si O Si O O O O O O Si O O O O Si Si O Si O Si O O O O Si O Si Si O O Si O O Si Si Si O O O Si O Si O O O Si Si Si Si O O O O O O O O O O O Si Si O O Si O O Si O O O O O O O Hf Hf O O Hf O O O Hf O O Hf O Hf O O Hf O Hf O O Hf Hf O O Hf O O Hf O O O O Hf Hf Hf O O O O O Hf O Hf O O O O O O O O Hf Hf O O O Hf Hf Hf O O O O O O Hf Hf O O Ce O Ce Ac Ac O O O O O Ac O O O O O Ac Ac Ac O", "tags": "000101000011010100011110011110011111011001010010000110010001110111100011112121111121212121212111112212112121222211122122222112111221221212221222111111111111111111111", "positions_angstrom": [[9.522, 5.212, 6.518], [1.116, 10.161, 7.728], [8.882, 2.516, 6.511], [1.902, 9.663, 11.846], [2.77, 6.05, 5.685], [8.276, 3.13, 12.376], [8.828, 3.955, 5.734], [6.67, 3.954, 9.084], [2.35, 8.626, 5.803], [1.227, 9.735, 6.138], [10.388, 7.984, 12.563], [9.58, 5.421, 12.547], [7.623, 1.512, 6.244], [4.546, 8.238, 10.224], [9.323, 7.994, 6.457], [3.39, 4.407, 9.242], [2.025, 3.406, 5.423], [4.542, 7.228, 8.968], [2.175, 1.933, 7.473], [2.891, 0.268, 11.189], [8.426, 1.102, 10.754], [0.794, 1.846, 9.658], [2.416, 1.763, 11.729], [5.944, 7.46, 8.149], [6.15, 8.318, 6.77], [4.448, 0.052, 11.497], [9.16, 6.962, 12.174], [9.982, 7.953, 9.578], [2.799, 0.272, 9.573], [8.635, 5.38, 7.885], [1.447, 2.0, 6.016], [6.776, 9.625, 10.419], [6.151, 2.251, 11.027], [6.691, 6.25, 13.721], [9.451, 4.044, 11.739], [1.449, 2.755, 10.842], [1.71, 0.561, 5.295], [4.262, 3.09, 9.51], [5.586, 8.628, 12.659], [3.375, 7.465, 6.253], [9.518, 6.581, 5.675], [7.452, 1.775, 11.868], [7.717, 8.217, 6.35], [4.206, 5.76, 9.679], [3.365, 7.484, 7.879], [2.111, 4.739, 6.399], [1.327, 8.134, 11.747], [8.258, 4.146, 8.86], [6.875, 0.624, 7.41], [3.033, 4.495, 7.694], [9.944, 7.774, 7.963], [7.136, 1.02, 13.22], [0.369, 3.268, 11.928], [5.924, 9.937, 6.862], [8.842, 2.826, 8.109], [9.518, 9.435, 10.031], [4.935, 7.755, 5.798], [0.576, 4.932, 6.897], [10.242, 9.147, 5.769], [0.99, 7.781, 10.174], [8.161, 10.269, 9.874], [5.797, 2.665, 9.516], [5.98, 1.523, 8.402], [9.012, 7.019, 10.533], [5.404, 9.223, 11.223], [9.116, 4.272, 10.204], [7.822, 7.264, 13.022], [1.67, 0.915, 8.626], [10.326, 1.927, 6.139], [8.086, 10.448, 8.255], [2.15, 4.126, 10.278], [2.394, 7.106, 12.347], [9.857, 2.426, 19.773], [5.011, 5.726, 21.034], [1.521, 4.651, 24.7], [7.721, 8.706, 17.849], [8.526, 6.096, 23.17], [9.138, 4.396, 16.741], [5.059, 0.711, 21.098], [10.317, 0.358, 19.849], [1.035, 1.264, 18.177], [4.881, 8.665, 20.59], [6.769, 2.26, 22.694], [7.612, 5.623, 17.034], [1.514, 2.207, 24.637], [5.781, 3.1, 19.969], [3.27, 3.503, 24.276], [3.492, 4.778, 18.532], [6.771, 3.51, 24.281], [6.352, 3.998, 16.828], [5.024, 9.902, 24.697], [1.638, 2.699, 14.541], [10.268, 7.503, 22.679], [2.736, 9.201, 20.768], [6.263, 9.942, 18.788], [0.113, 4.745, 19.028], [10.426, 3.155, 17.737], [2.696, 0.357, 17.155], [6.774, 10.23, 22.884], [8.527, 9.908, 24.695], [6.696, 4.678, 20.626], [3.274, 4.974, 22.885], [9.325, 9.92, 18.361], [6.684, 9.546, 20.813], [10.271, 10.229, 22.873], [0.8, 9.01, 20.227], [3.269, 2.253, 22.689], [2.896, 1.441, 15.345], [5.024, 0.844, 23.175], [10.274, 8.757, 24.263], [1.522, 0.841, 23.162], [10.263, 2.257, 22.683], [4.045, 1.935, 17.975], [8.476, 0.301, 20.946], [8.695, 5.163, 21.152], [8.522, 2.215, 24.646], [5.024, 6.092, 23.173], [1.453, 9.608, 16.377], [3.275, 8.755, 24.267], [6.784, 7.508, 22.688], [3.278, 7.501, 22.684], [3.276, 10.226, 22.876], [5.018, 4.654, 24.705], [1.374, 3.489, 16.313], [1.299, 5.954, 21.088], [1.524, 7.46, 24.632], [7.64, 9.492, 16.012], [0.094, 3.962, 20.86], [4.638, 8.512, 18.488], [8.534, 7.464, 24.645], [6.773, 4.981, 22.891], [8.919, 7.182, 17.45], [8.522, 0.848, 23.168], [1.523, 6.088, 23.166], [3.129, 5.566, 20.212], [5.017, 2.21, 24.65], [1.712, 0.667, 21.036], [5.029, 7.461, 24.643], [8.523, 4.658, 24.701], [10.273, 4.975, 22.881], [10.356, 1.878, 14.451], [6.779, 8.758, 24.273], [10.269, 3.504, 24.272], [1.525, 9.902, 24.687], [6.094, 7.405, 17.601], [3.594, 2.025, 20.164], [6.092, 5.243, 12.576], [3.977, 5.77, 12.811], [7.947, 2.96, 14.968], [5.683, 10.006, 14.736], [7.365, 5.302, 18.958], [3.256, 10.137, 19.114], [2.099, 3.603, 20.624], [3.035, 7.467, 19.409], [6.199, 1.545, 15.821], [4.056, 3.876, 16.518], [4.266, 9.541, 16.791], [2.994, 4.19, 13.963], [7.802, 8.174, 19.968], [5.248, 6.732, 14.375], [7.488, 5.521, 14.916], [9.944, 7.066, 19.738], [9.931, 10.373, 15.833], [6.742, 1.809, 18.131], [8.984, 1.872, 16.994]]}, "structure_after_r2SCAN": {"cell_angstrom": [10.5, 10.5, 30.0], "elements": "Si O Si O O O O O O Si O O O O Si Si O Si O Si O O O O Si O Si Si O O Si O O Si Si Si O O O Si O Si O O O Si Si Si Si O O O O O O O O O O O Si Si O O Si O O Si O O O O O O O Hf Hf O O Hf O O O Hf O O Hf O Hf O O Hf O Hf O O Hf Hf O O Hf O O Hf O O O O Hf Hf Hf O O O O O Hf O Hf O O O O O O O O Hf Hf O O O Hf Hf Hf O O O O O O Hf Hf O O Ce O Ce Ac Ac O O O O O Ac O O O O O Ac Ac Ac O", "tags": "000101000011010100011110011110011111011001010010000110010001110111100011112121111121212121212111112212112121222211122122222112111221221212221222111111111111111111111", "positions_angstrom": [[9.522, 5.212, 6.518], [1.116, 10.161, 7.728], [8.882, 2.516, 6.511], [2.062, 9.672, 11.807], [2.77, 6.05, 5.685], [8.324, 3.157, 12.376], [8.828, 3.955, 5.734], [6.67, 3.954, 9.084], [2.35, 8.626, 5.803], [1.227, 9.735, 6.138], [10.69, 7.943, 12.541], [9.737, 5.428, 12.486], [7.623, 1.512, 6.244], [4.556, 8.308, 10.143], [9.323, 7.994, 6.457], [3.395, 4.412, 9.249], [2.025, 3.406, 5.423], [4.542, 7.228, 8.968], [2.175, 1.933, 7.473], [3.024, 0.294, 11.14], [8.434, 1.192, 10.627], [0.797, 1.798, 9.672], [2.547, 1.794, 11.665], [5.944, 7.46, 8.149], [6.15, 8.318, 6.77], [4.574, 0.03, 11.472], [9.413, 6.998, 12.188], [10.085, 8.013, 9.571], [2.866, 0.302, 9.524], [8.635, 5.38, 7.885], [1.447, 2.0, 6.016], [6.888, 9.563, 10.505], [6.173, 2.28, 11.052], [7.233, 6.204, 13.926], [9.496, 4.053, 11.703], [1.479, 2.733, 10.828], [1.71, 0.561, 5.295], [4.274, 3.1, 9.513], [5.526, 8.34, 12.566], [3.375, 7.465, 6.253], [9.518, 6.581, 5.675], [7.518, 1.804, 11.835], [7.717, 8.217, 6.35], [4.236, 5.762, 9.646], [3.365, 7.484, 7.879], [2.111, 4.739, 6.399], [1.572, 8.119, 11.655], [8.258, 4.146, 8.86], [6.875, 0.624, 7.41], [3.033, 4.495, 7.694], [9.944, 7.774, 7.963], [7.374, 0.881, 13.097], [0.361, 3.204, 11.873], [5.924, 9.937, 6.862], [8.842, 2.826, 8.109], [9.606, 9.497, 10.006], [4.935, 7.755, 5.798], [0.576, 4.932, 6.897], [10.242, 9.147, 5.769], [1.122, 7.843, 10.091], [8.213, 10.282, 9.874], [5.805, 2.664, 9.532], [5.98, 1.523, 8.402], [9.156, 7.088, 10.567], [5.454, 9.168, 11.207], [9.117, 4.316, 10.187], [8.171, 7.378, 13.162], [1.67, 0.915, 8.626], [10.326, 1.927, 6.139], [8.086, 10.448, 8.255], [2.111, 4.107, 10.205], [2.68, 7.097, 12.185], [10.978, 2.263, 19.8], [6.124, 5.646, 21.037], [2.608, 4.517, 24.701], [8.78, 8.459, 17.84], [9.613, 5.962, 23.171], [10.09, 4.194, 16.594], [6.072, 0.527, 21.104], [11.41, 0.186, 19.816], [1.997, 1.028, 18.07], [5.97, 8.506, 20.608], [7.856, 2.127, 22.695], [8.568, 5.382, 17.03], [2.602, 2.074, 24.638], [6.64, 2.982, 20.178], [4.357, 3.37, 24.277], [4.567, 4.805, 18.523], [7.858, 3.376, 24.281], [7.302, 3.728, 16.732], [6.111, 9.768, 24.697], [2.51, 2.718, 14.629], [11.355, 7.369, 22.68], [3.892, 9.13, 20.786], [7.37, 9.718, 18.809], [1.106, 4.602, 19.009], [11.331, 3.024, 17.74], [3.777, 0.248, 17.12], [7.861, 10.096, 22.884], [9.614, 9.774, 24.695], [7.748, 4.512, 20.669], [4.361, 4.84, 22.885], [10.466, 9.557, 18.411], [7.81, 9.306, 20.828], [11.358, 10.096, 22.874], [1.94, 8.923, 20.298], [4.356, 2.119, 22.689], [3.83, 1.484, 15.372], [6.111, 0.711, 23.175], [11.361, 8.623, 24.263], [2.609, 0.708, 23.162], [11.35, 2.123, 22.684], [5.022, 1.878, 17.982], [9.559, 0.117, 20.924], [9.769, 5.046, 21.141], [9.609, 2.081, 24.647], [6.111, 5.959, 23.174], [2.629, 9.444, 16.284], [4.363, 8.622, 24.267], [7.871, 7.375, 22.689], [4.365, 7.368, 22.685], [4.363, 10.092, 22.877], [6.105, 4.52, 24.705], [2.315, 3.441, 16.417], [2.38, 5.813, 21.091], [2.611, 7.326, 24.633], [8.793, 9.149, 15.987], [1.144, 3.845, 20.84], [5.702, 8.371, 18.497], [9.621, 7.331, 24.646], [7.86, 4.847, 22.892], [9.896, 6.865, 17.504], [9.609, 0.715, 23.169], [2.61, 5.954, 23.167], [4.229, 5.481, 20.244], [6.104, 2.077, 24.651], [2.805, 0.588, 21.039], [6.116, 7.327, 24.644], [9.61, 4.525, 24.702], [11.36, 4.841, 22.881], [11.284, 1.833, 14.535], [7.866, 8.624, 24.273], [11.357, 3.371, 24.273], [2.612, 9.768, 24.688], [7.125, 7.174, 17.662], [4.624, 1.909, 20.201], [6.428, 5.395, 12.749], [4.45, 6.224, 13.105], [8.813, 2.687, 14.978], [6.714, 9.631, 14.782], [8.392, 4.736, 18.887], [4.333, 10.033, 19.092], [3.179, 3.508, 20.596], [4.088, 7.379, 19.465], [7.3, 1.139, 15.906], [4.964, 3.831, 16.514], [5.333, 9.403, 16.806], [3.61, 4.4, 13.985], [8.863, 7.899, 20.0], [5.952, 6.841, 14.732], [8.183, 5.384, 14.913], [11.124, 6.994, 19.701], [11.027, 10.247, 15.983], [7.666, 1.679, 18.22], [9.899, 1.684, 17.135]]}, "run_times": ["melt and quench of 2 cells with the learned potential PET-MAD, 64 runs (165 atoms): 2,107 to 7,137 s each on 4 vCPUs (AMD EPYC, Intel Xeon).", "r²SCAN relaxation, 128 runs (165 atoms): 450 to 18,720 s each on 16 vCPUs (AMD EPYC, Intel Xeon).", "HSE06 single point, 4 runs (165 atoms): 809 to 3,202 s each on 16 vCPUs (AMD EPYC, Intel Xeon)."]}